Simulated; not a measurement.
{"formula": "InGa3Se4", "space_group": "P6_3mc", "property": "band gap", "method": {"name": "HSE06, without phonons or spin–orbit coupling, but for the values that name the coupling", "program": "dft", "known_error": "In our tests on 150 semiconductors to which it gave 1 to 4 eV, HSE06 missed the measured gap by 0.3 eV on average, and was up to about 1 eV too narrow in ionic ones."}, "values": {"band_gap_eV": 1.55, "gap_type": "direct", "valence_top_at": "Γ", "conduction_bottom_at": "Γ", "least_direct_gap_eV": 1.55, "band_gap_with_spin_orbit_eV": 1.52}, "structure": {"cell": {"a": 3.814, "c": 32.636}, "sites": [["In", "2a", 0, 0, 0], ["Ga", "2a", 0, 0, 0.08], ["Ga", "2b", "1/3", "2/3", 0.249], ["Ga", "2b", "1/3", "2/3", 0.3236], ["Se", "2a", 0, 0, 0.2143], ["Se", "2a", 0, 0, 0.3581], ["Se", "2b", "1/3", "2/3", 0.4577], ["Se", "2b", "1/3", "2/3", 0.6148]], "relaxed_in": "r²SCAN+rVV10", "starting_structure": "a calculated one, made by putting other elements into a structure from the Materials Project or the Crystallography Open Database and relaxing it with the learned potential PET-OMat"}, "ground_state": {"method": "r²SCAN+rVV10", "program": "dft", "energy_above_hull_meV_per_atom": 19, "band_gap_eV": 1.15, "magnetic_order": "none"}, "notes_on_the_results": {"notes": ["The gap with spin–orbit coupling is HSE06's, less the 0.03 eV that the coupling takes from the gap in r²SCAN on this structure."]}, "run_times": {"this_property": ["HSE06 single point with band energies (16 atoms, 49 k-points, bands at 4 k-points): 98 s on 16 vCPUs (AMD EPYC).", "r²SCAN single point, 2 runs (16 atoms): 16 s (36 k-points) and 46 s (200 k-points) on 4 vCPUs (AMD EPYC).", "r²SCAN single point with band energies (16 atoms, 36 k-points, bands at 42 k-points): 21 s on 16 vCPUs (AMD EPYC).", "r²SCAN single point with band energies (16 atoms, 36 k-points, bands at 3 k-points): 16 s on 4 vCPUs (AMD EPYC).", "r²SCAN+SOC single point with band energies (16 atoms, 36 k-points, with a search for the band edges over many further k-points): 61 s on 16 vCPUs (AMD EPYC).", "Together these used 53 vCPU-minutes.", "Of these, the runs added for a study of the band edges with spin–orbit coupling (methods run: r²SCAN, r²SCAN+SOC) used 27 vCPU-minutes.", "A calculation may also rest on runs that weren't added for it."]}}